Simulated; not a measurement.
{"formula": "HgCdTeSe", "space_group": "R3m", "property": "point defect", "of": {"defect": "Te vacancy"}, "method": {"name": "r²SCAN+rVV10 supercell at one k-point, searched from several starting structures in PBEsol, corrected for its size, and set against HSE06's band edges", "program": "VASP 6.6.1, with our DFT code for the band edges and the permittivity, and pydefect 0.10.1 for the correction", "known_error": "Seven anion vacancies' levels were 0.6 eV from measured ones on average; formation energies were 0.5 eV off for Schottky and Frenkel pairs, nearly all in halides, and a like calculation of neutral oxygen vacancies was 0.8 eV off; those tests had no host whose gap r²SCAN closes."}, "caution": "Some of these results are doubtful; see the notes after them.", "values": {"host_band_gap_eV": 0.4, "stable_charges": [2, 0], "further_charges_may_be_stable": true, "transition_levels": [{"charges": "+2/0", "above_valence_band_eV": 0.08, "below_conduction_band_eV": 0.32}], "formation_energy_with_fermi_level_at_valence_band_top_eV": {"+2": 0.87, "0": 1.03}, "formation_energy_with_fermi_level_in_mid_gap_eV": 1.03, "growth_for_these_energies": {"favours_the_defect": "most", "chemical_potentials_from_elements_at_0_K_eV": {"Te": -0.32}, "in_equilibrium_with": ["the phases into which the crystal would decompose, in its place", "elemental Hg", "solid HgTe from the Materials Project"]}, "opposite_growth": {"chemical_potentials_from_elements_at_0_K_eV": {"Te": 0.0}, "in_equilibrium_with": ["the phases into which the crystal would decompose, in its place", "elemental Te"], "adds_to_formation_energy_eV": 0.32}}, "structure": {"cell": {"a": 4.474, "c": 21.856}, "sites": [["Hg", "3a", 0, 0, 0], ["Cd", "3a", 0, 0, 0.4892], ["Te", "3a", 0, 0, 0.6189], ["Se", "3a", 0, 0, 0.122]], "relaxed_in": "r²SCAN+rVV10", "starting_structure": "a calculated one from the Alexandria database"}, "ground_state": {"method": "r²SCAN+rVV10", "program": "our DFT code", "energy_above_hull_meV_per_atom": 41, "magnetic_order": "none"}, "notes_on_the_results": {"notes": ["Charges from +2 to 0 were calculated, in a supercell of 48 atoms whose images lie 11.8 Å apart. There, at one mean-value k-point, away from Γ, VASP relaxed seven defect structures with PBEsol, and then, with r²SCAN+rVV10, the best at each charge that the defect held. A relaxation stops, often at its first step in the second functional, once it is predicted to gain under 4 meV more in the first or 8 meV in the second, and that gain is counted. One that runs out of steps may have up to 50 meV left. The size correction (after Kumagai and Oba) uses a static permittivity of 13.4 to 15.1 by axis, from our DFT code's perturbation theory with r²SCAN. That functional gives this crystal next to no gap, so the permittivity is a rough one, from a coarse k-mesh that avoids the points of high symmetry.", "Aligned by the mean electrostatic potential, HSE06's valence-band top lies 0.19 eV below r²SCAN+rVV10's, and its conduction-band bottom 0.21 eV above r²SCAN+rVV10's, whose gap is 0.00 eV with the supercell's settings. Since its bands meet or nearly do, r²SCAN+rVV10's edges needn't be the same states as HSE06's, so whatever rests on them is rough. Spin–orbit coupling is left out, and may narrow that gap by up to a few tenths of an eV. Unless it is said below, a deep level stays put while those edges move, so its depth changes by that edge's shift.", "The level (+2/0) takes more than one electron at once, and there the charge +1 lies at most 0.08 eV higher (which is what a free hole adds to the charge of 0), so the size of any negative U isn't known.", "At a charge of +2, its 3 nearest Hg (at first 2.79 Å away) move about 0.55 Å outwards, and its nearest Cd (at first 2.83 Å away) moves about 0.65 Å outwards. At a charge of 0, one Hg atom nearby moves 1.1 Å towards the site, and then has 1 Hg at 2.70 Å, 1 Se at 2.89 Å and 2 Te at 2.97 to 3.07 Å, while one other Hg atom moves 0.9 Å towards the site.", "These energies put the crystal 41 meV per atom above its competing phases of other formulas, so it is taken as level with them, which narrows the chemical potentials' range or fixes them.", "No run was made at a negative charge, since the search stops where PBEsol shows no level of the defect's own for more electrons, so such a state isn't ruled out. That near the valence-band top, and at so high a charge, (+2/0) may not lie in the gap at all, given the error of the correction for the cell's size.", "The level (+2/0) lies inside r²SCAN's own valence band, and would leave the gap if it moved with that edge to HSE06's. Only the nearest neighbours are listed, so longer bonds may be left out.", "The remaining notes are on the crystal's structure and ground state.", "The ground state's bands, in r²SCAN+rVV10, touch or overlap only slightly, and that functional can close a real gap."]}, "run_times": {"this_property": ["Our DFT code, r²SCAN single point, 2 runs (4 atoms): 7 s (108 k-points) and 29 s (1,728 k-points) on 4 vCPUs (AMD EPYC).", "Our DFT code, r²SCAN single point with band energies, 2 runs (4 atoms, 392 k-points): 11 s (bands at 3 k-points) and 26 s (bands at 180 k-points) on 4 vCPUs (AMD EPYC).", "Our DFT code, r²SCAN single point with band energies (4 atoms, 392 k-points, bands at 663 k-points): 16 s on 16 vCPUs (AMD EPYC).", "Our DFT code, HSE06 single point (4 atoms, 108 k-points): 21 s on 16 vCPUs (AMD EPYC).", "Our DFT code, HSE06 single point with band energies (4 atoms, 108 k-points, bands at 3 k-points): 17 s on 16 vCPUs (Intel Xeon 6975P-C).", "Our DFT code, r²SCAN single point with band energies (4 atoms, 196 k-points, bands at 4 k-points): 5 s on 4 vCPUs (Intel Xeon 6975P-C).", "Our DFT code, r²SCAN DFPT permittivity and Born charges with their ground state (4 atoms, 64 k-points): 6.3 min on 4 vCPUs (Intel Xeon Platinum 8124M).", "Our DFT code, r²SCAN DFPT Γ-point phonons with their ground state (4 atoms, 64 k-points): 31 s on one H100 GPU.", "pydefect, finite-size charge corrections, 5 runs: 2 to 4 s each on 4 vCPUs (Intel Xeon), summing to 12 s.", "Its runs, timed or not, include those on the perfect crystal, and any on an element, but not those behind its hull of competing phases."]}}